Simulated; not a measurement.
{"formula": "TiNb6Rh", "space_group": "Cmmm", "property": "electric field gradients and quadrupole couplings", "method": {"name": "r²SCAN", "program": "dft", "known_error": "In our tests on 74 crystals, none a known magnet or with a U, 83 quadrupole couplings lay typically 10% from the measured ones, but small ones can be far off, and in four salts with nearly degenerate d orbitals Fe's Mössbauer splittings were mostly 1.6 to 3 times too large."}, "notes": ["The gradients are for atoms at rest. Vzz is the tensor's principal value of largest size. A coupling is the size of eQVzz/h, for the isotope's tabulated quadrupole moment Q (Stone, IAEA, INDC(NDS)-0833, 2021). A site's number counts its element's sites in the structure's order.", "The gradients are those of the magnetic state, whose order, uneven filling of the orbitals or slight distortion can give a site a gradient or an asymmetry that the structure's symmetry forbids. Where it makes a site's atoms differ, the largest is given. An NQR line leaves out the hyperfine field of that order, which would split it."], "caution": "Some of these results are doubtful; see the notes after them.", "structure": {"cell": {"a": 6.545, "b": 9.119, "c": 4.606}, "sites": [["Ti", "2a", 0, 0, 0], ["Nb", "4e", 0.25, 0.25, 0], ["Nb", "4h", 0.2529, 0, 0.5], ["Nb", "4j", 0, 0.246, 0.5], ["Rh", "2b", 0.5, 0, 0]], "relaxed_in": "r²SCAN", "starting_structure": "a calculated one from the Alexandria database"}, "values": {"sites": {"Ti": {"Vzz_1e21_V_per_m2": 3.71, "asymmetry": 0.33, "isotope": "49Ti", "quadrupole_coupling_size_MHz": 22.2, "highest_NQR_line_MHz": 4.7}, "Nb1": {"Vzz_1e21_V_per_m2": 1.12, "asymmetry": 0.54, "Vzz_axis": "towards a neighbouring Ti", "isotope": "93Nb", "quadrupole_coupling_size_MHz": 8.63, "highest_NQR_line_MHz": 1.4}, "Nb2": {"Vzz_1e21_V_per_m2": 0.45, "asymmetry": 0.76, "Vzz_axis": "along a", "isotope": "93Nb", "quadrupole_coupling_size_MHz": 3.47, "highest_NQR_line_MHz": 0.55}, "Nb3": {"Vzz_1e21_V_per_m2": -5.17, "asymmetry": 0.28, "Vzz_axis": "along a", "isotope": "93Nb", "quadrupole_coupling_size_MHz": 40.0, "highest_NQR_line_MHz": 6.62}, "Rh": {"Vzz_1e21_V_per_m2": 0.73, "asymmetry": 0.82}}}, "ground_state": {"method": "r²SCAN", "program": "dft", "energy_above_hull_meV_per_atom": 78, "magnetic_order": "ferromagnetic", "kind_of_order_is_decided_in_this_method": false}, "notes_on_the_results": {"notes": ["At Nb2, a coarser mesh of k-points changes the gradient by 6%.", "By Löwdin's projections, Nb1's d orbitals hold 4.32 electrons, and dxy + dx²−y² − (dxz + dyz)/2 − dz² is −0.09, with z along the axis of Vzz; Nb2's d orbitals hold 4.34 electrons, and dxy + dx²−y² − (dxz + dyz)/2 − dz² is −0.01, with z along the axis of Vzz; Nb3's d orbitals hold 4.45 electrons, and dxy + dx²−y² − (dxz + dyz)/2 − dz² is 0.00, with z along the axis of Vzz. These counts move charge from anions to cations, so they compare only between sites with like neighbours, and to about 0.03 electron. A positive imbalance makes Vzz more positive, but uneven p orbitals, which aren't counted, often outweigh it.", "At Ti and Rh, a coarser mesh of k-points may change the gradient by up to a quarter, or by 0.04 × 10²¹ V/m² where it is small.", "Where the asymmetry is near 1, Vzz's sign and axis say little.", "The remaining notes are on the crystal's structure and ground state.", "The magnetic order is undecided, since the lowest states are too close to rank with confidence. DFT often gives a metal weak moments that the real one lacks, so this one's may not be real."]}, "run_times": {"this_property": ["r²SCAN single point with electric field gradients, 2 runs (8 atoms, spin-polarised): 59 s (1,408 k-points) and 96 s (2,808 k-points) on 16 vCPUs (Intel Xeon).", "r²SCAN single point (8 atoms, 672 k-points, spin-polarised): 53 s on 16 vCPUs (Intel Xeon).", "Together these used 55 vCPU-minutes."]}}